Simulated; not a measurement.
{"formula": "NiIr3Ga3", "space_group": "Cmmm", "property": "magnetic ground state among collinear orders", "method": {"name": "r²SCAN", "program": "dft", "known_error": "On metals of V to Ni other than oxides and halides in our tests, it told rightly whether a magnet has a net moment or is an antiferromagnet in 82 of 96, made strong magnets' net moments 14% too large on average, and gave moments to 13 of 22 that have no magnetic order. Its competing phases and elements may have used any of our builds. Put on one zero, their energies agreed within 0.13 meV per atom in nine of ten, but about one magnetic run in fifty ended in another state."}, "notes": ["The moments are spins alone, and a site's is that within a sphere whose radius is about 0.4 of its atom's shortest bond.", "A label such as Ir1 counts that element's sites, in the structure's order.", "The values with spin–orbit coupling rest on a further run, with no atom moved and the spins started along c. All the others leave it out.", "Moments that are too large can reverse the polarisation's sign, as they do in iron.", "In our tests r²SCAN made most magnetic metals' net moments too large, a few by over half. A weak moment can be several times too large, and even a large one may not be real."], "caution": "Some of these results are doubtful; see the notes after them.", "structure": {"cell": {"a": 8.345, "b": 8.415, "c": 5.776}, "sites": [["Ni", "4g", 0.2837, 0, 0], ["Ir", "4k", 0, 0, 0.2344], ["Ir", "8m", 0.25, 0.25, 0.2485], ["Ga", "4h", 0.2512, 0, 0.5], ["Ga", "4i", 0, 0.2887, 0], ["Ga", "4j", 0, 0.2465, 0.5]], "relaxed_in": "r²SCAN", "starting_structure": "a calculated one from the Alexandria database"}, "values": {"magnetic_order": "ferromagnetic", "kind_of_order_is_decided_in_this_method": true, "net_moment_μB_per_formula_unit": 0.8, "magnetisation_T": 0.092, "site_moments_μB": {"Ni": 0.61, "Ir1": 0.09, "Ir2": 0.08}, "spin_polarisation_at_fermi_level_percent": -35, "with_spin_orbit": {"sizes_of_spin_moments_μB": {"Ni": 0.58}, "net_spin_moment_μB_per_formula_unit": 0.8}, "without_it_on_the_same_k_points": {"sizes_of_spin_moments_μB": {"Ni": 0.64}, "net_spin_moment_μB_per_formula_unit": 0.91}, "list_of_orders": [{"order": "parallel spins", "energy_meV_per_magnetic_atom": 0}, {"order": "spins opposed in none of the Ni–Ni pairs at 3.61 Å, none at 4.24 Å and half at 5.78 Å", "energy_meV_per_magnetic_atom": 6.1}, {"order": "spins opposed in all of the Ni–Ni pairs at 3.61 Å, none at 4.24 Å and none at 5.78 Å", "energy_meV_per_magnetic_atom": 9.3}, {"order": "spins opposed in none of the Ni–Ni pairs at 3.61 Å, none at 4.24 Å and all at 5.78 Å", "energy_meV_per_magnetic_atom": 13.1}]}, "ground_state": {"method": "r²SCAN", "program": "dft", "energy_above_hull_meV_per_atom": 81}, "notes_on_the_results": {"notes": ["By their coarse meshes of k-points, the list's energies can be several meV off.", "The polarisation is averaged over about 0.1 eV, and is negative since it favours the minority spin.", "This is the lowest state found from 14 collinear starts. The list's distances and energies, per Ni, are from rougher runs with fewer k-points, on the structure relaxed from parallel spins. With the two compared states relaxed and with the full k-points, the best other state of short period (spins opposed in all of the pairs at 3.61 Å, none at 4.24 Å and none at 5.78 Å) lies 7.7 meV per Ni higher. An order that turns over less often, as with two layers up and two down, or unevenly, as with one spin in four, lies closer to parallel spins, at +5.9 meV per Ni with the full k-points, but isn't counted as the best other state. The list leaves out further states, from +14.1 up."]}}